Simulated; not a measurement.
{"material": "amorphous Hf₄₅Mg₃₉Zr₁₆ oxynitride with 7% N", "nominal_atomic_percent": {"Hf": 17.61, "Mg": 15.26, "N": 4.26, "O": 56.61, "Zr": 6.26}, "how_its_cells_were_made": "The learned potential PET-MAD-S 1.6 cooled 6 melts of about 98 atoms (starting temperature 4100 to 4400 K) at 91 to 830 K/ps, with its pressure corrected to DFT's, to 45% of their starting temperature, and then to 300 K in a few ps. VASP, in r²SCAN+rVV10 without spin, then relaxed each glass's atoms and volume at 0 K. Springs kept the hot anions from pairing. So fast a quench leaves more disorder than a real glass has, and the composition may really crystallise or unmix.", "cell": "Number 5 of 6. One cell's values scatter about the glass's.", "atoms_in_the_cell": {"Hf": 17, "Mg": 15, "N": 4, "O": 55, "Zr": 6}, "structure": {"method": "A learned potential's quench, last relaxed in r²SCAN+rVV10 by our DFT code.", "cubic_cell_side_angstrom": 10.503, "positions_angstrom": {"Hf": [[9.95, 4.1, 0.82], [5.0, 9.26, 7.06], [2.49, 8.53, 5.29], [10.19, 6.87, 5.71], [0.04, 9.42, 8.06], [8.02, 1.67, 6.85], [5.6, 8.08, 3.29], [0.25, 8.72, 2.98], [7.85, 9.06, 5.32], [1.91, 1.15, 5.49], [0.03, 4.81, 8.26], [5.49, 6.13, 0.68], [7.03, 5.02, 5.72], [4.68, 2.8, 7.42], [2.36, 6.17, 2.76], [4.42, 3.37, 4.29], [9.59, 1.22, 3.47]], "Mg": [[2.77, 4.79, 6.2], [4.59, 2.14, 0.46], [0.44, 7.28, 0.15], [4.73, 0.42, 4.56], [6.63, 0.14, 1.95], [7.57, 1.28, 9.92], [10.4, 1.92, 9.11], [5.58, 8.67, 10.02], [8.31, 8.63, 0.79], [3.41, 9.22, 1.89], [9.97, 3.81, 5.58], [7.72, 9.53, 8.5], [7.5, 3.97, 9.33], [4.9, 6.0, 7.79], [2.78, 7.68, 8.63]], "N": [[9.18, 5.38, 9.73], [9.31, 8.07, 4.32], [1.29, 9.99, 4.26], [3.43, 10.21, 6.05]], "O": [[4.2, 6.53, 9.57], [3.33, 0.4, 0.85], [4.97, 10.07, 2.88], [1.19, 7.05, 4.26], [6.73, 10.47, 7.1], [6.72, 2.44, 8.25], [1.75, 8.03, 1.71], [9.04, 0.51, 8.39], [1.19, 0.61, 7.7], [9.35, 8.39, 9.48], [7.78, 1.7, 2.95], [8.84, 2.7, 10.35], [5.38, 2.0, 5.6], [5.81, 9.15, 5.12], [3.58, 4.38, 8.28], [7.11, 9.91, 10.36], [8.61, 0.41, 5.21], [3.59, 7.74, 3.69], [9.22, 5.38, 4.54], [1.43, 6.23, 9.14], [1.02, 8.18, 6.75], [1.46, 8.97, 9.38], [4.86, 2.86, 2.44], [2.99, 2.8, 6.19], [8.87, 8.46, 6.99], [3.78, 7.47, 6.8], [6.34, 6.31, 2.49], [6.73, 5.29, 7.92], [9.79, 10.25, 2.15], [4.87, 8.09, 1.27], [9.58, 7.39, 1.68], [0.15, 2.55, 2.21], [2.97, 1.73, 3.78], [7.04, 7.18, 10.43], [8.49, 4.64, 2.05], [4.99, 4.64, 6.15], [1.07, 5.38, 1.32], [2.89, 3.11, 0.71], [6.38, 1.7, 0.82], [4.03, 1.69, 8.95], [2.98, 4.84, 4.16], [6.15, 4.27, 0.28], [0.89, 3.68, 9.68], [1.06, 1.06, 10.48], [4.07, 9.36, 8.91], [6.98, 6.92, 4.88], [3.67, 5.53, 1.4], [6.36, 8.05, 8.11], [9.71, 3.04, 7.59], [6.32, 4.2, 3.99], [0.21, 2.13, 4.95], [9.04, 5.83, 7.06], [0.88, 5.14, 6.37], [7.37, 8.85, 2.7], [8.03, 3.3, 5.74]], "Zr": [[8.07, 6.77, 8.65], [2.58, 0.3, 9.37], [6.81, 3.3, 2.11], [8.33, 6.51, 3.08], [1.99, 1.75, 1.74], [2.68, 4.88, 10.14]]}}, "density": {"method": "The volume that VASP's r²SCAN+rVV10 gave after the learned potential's quench.", "known_error": "It was 4% from the measured density (root mean square) in 45 oxide glasses and dense films.", "g_per_cm3": 7.0}, "thermal_conductivity": {"method": "Calculated by the harmonic theory of Allen and Feldman, in r²SCAN+rVV10 without spin, by our plane-wave PAW DFT code. That relaxed the cell's atoms again at its volume, to 0.003 eV/Å, and found its force constants by perturbation theory, at 500 eV and Γ. They were interpolated to 4×4×4 wavevectors, with the long-ranged forces of the Born charges. A mode's diffusivity sums its couplings to the others by the heat flux, and we gave that sum's delta function a Gaussian's standard deviation of 1.2 meV, which is four spacings of the lower half of the modes. The modes have Bose–Einstein statistics, and the structure is frozen at every temperature. Anharmonicity, the long free paths of sound waves, any electrons' heat and a film's interfaces are left out.", "known_error": "It usually reads low, and it failed its check on films. For about 55 bulk oxide glasses at room temperature, it gave a median 0.8 of the measured value, and 0.65 to 1.1 for eight in ten. About a quarter of those were measured as diffusivities, which we multiplied by our own heat capacities. For 19 oxide and nitride films the median was 0.8 too, but that range was 0.5 to 1.6, and it predicted the changes between one laboratory's films no better than assuming none. In–Zn and In–Ga–Zn oxides read 0.45 to 0.75, and no oxide of Hf or Zr could be checked. Other temperatures are nearly unchecked, and the cold values can be much lower still, as Si₃N₄'s was at 100 K.", "at_300_k_w_per_m_k": 0.912, "along_x_y_and_z_at_300_k_w_per_m_k": [0.942, 0.915, 0.878], "by_temperature_w_per_m_k": {"100 K": 0.407, "150 K": 0.598, "200 K": 0.74, "250 K": 0.841, "300 K": 0.912, "400 K": 0.998, "500 K": 1.05, "600 K": 1.07}}, "dielectric_response": {"method": "Perturbation theory in r²SCAN+rVV10 by our DFT code, on a shifted 2×2×2 mesh, with the ions' part from the harmonic modes at Γ. One soft mode can dominate that part in a cell.", "known_error": "These weren't themselves checked against measurements. In 356 oxide cells both constants were a median 2% above those of a method in VASP, whose static constant erred by about 25% against measured oxides. That one was 1.6 to 1.8 times too high for five of nine films with much La or Zr, and only 0.4 to 0.6 of the four highest measured constants, those of Nb₂O₅, SrTa₂O₆, LaLuO₃ and a bismuth borate.", "electronic_dielectric_constant": 4.2, "static_dielectric_constant": 21.1, "mean_born_charges_e": {"Hf": 4.85, "Mg": 2.13, "N": -3.01, "O": -2.41, "Zr": 5.03}}, "notes_on_the_results": {"remarks": ["1 of the 6 melts showed Bragg peaks at first, and ended amorphous only when cooled again, faster."]}, "run_times": ["r²SCAN+rVV10 relaxation, perturbation theory with a field and Allen–Feldman sums in our DFT code (97 atoms): 546 s on 16 vCPUs (AMD EPYC)."]}